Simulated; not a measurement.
{"formula": "Zr4O5N2", "space_group": "P1", "property": "effective masses", "method": {"name": "r²SCAN without spin–orbit coupling or phonons, as the bare bands' conductivity masses, averaged over each edge's carriers at 300 K", "program": "The DFT code and BoltzTraP2 26.3.1", "known_error": "In our tests against HSE06 with spin–orbit coupling, r²SCAN's mean masses were 8% off for the electrons of 12 semiconductors and 13% off for the holes of nine, which were mostly too light."}, "notes": ["A carrier's mass is the harmonic mean over directions.", "The distance to the next band is the least at one k-point, among the states within 0.1 eV of the edge.", "Coordinates of k are in the reciprocal axes of the conventional cell.", "The remaining notes are on the crystal's structure and ground state.", "The gap in r²SCAN is typically 20 to 30% too narrow, by our tests."], "values": {"electron_mass_mₑ": 0.98, "electron_masses_by_direction_mₑ": {"at 11° from [1−1−1]": 0.82, "at 22° from the normal to the ac plane": 0.91, "at 8° from [101]": 1.4}, "electron_density_of_states_mass_mₑ": 0.98, "effective_density_of_conduction_states_at_300_K_per_cm3": 2.4e+19, "conduction_bottom_at": "Γ", "distance_to_the_next_conduction_band_eV": 0.22, "hole_mass_mₑ": 2.0, "hole_masses_by_direction_mₑ": {"at 17° from [01−1]": 1.3, "at 15° from the normal to the bc plane": 1.9, "at 20° from [011]": 3.9}, "hole_density_of_states_mass_mₑ": 2.1, "effective_density_of_valence_states_at_300_K_per_cm3": 7.7e+19, "valence_top_at": "zone-boundary point k = (−0.5, 0.5, 0.5)", "distance_to_the_next_valence_band_eV": 0.05}, "structure": {"cell": {"a": 8.781, "b": 8.805, "c": 8.811, "alpha": 109.35, "beta": 109.51, "gamma": 109.26}, "sites": [["Zr", "1a", 0, 0, 0], ["Zr", "1a", 0.0034, 0.2608, 0.7735], ["Zr", "1a", 0.2106, 0.2032, 0.4728], ["Zr", "1a", 0.2158, 0.4821, 0.2612], ["Zr", "1a", 0.2394, 0.0073, 0.7695], ["Zr", "1a", 0.2589, 0.7171, 0.013], ["Zr", "1a", 0.4569, 0.9554, 0.5013], ["Zr", "1a", 0.4738, 0.1744, 0.2266], ["Zr", "1a", 0.4902, 0.4745, 0.9646], ["Zr", "1a", 0.5096, 0.7127, 0.7313], ["Zr", "1a", 0.7087, 0.4233, 0.7007], ["Zr", "1a", 0.7178, 0.2209, 0.9794], ["Zr", "1a", 0.7286, 0.9477, 0.1983], ["Zr", "1a", 0.7517, 0.709, 0.5199], ["Zr", "1a", 0.9422, 0.4323, 0.476], ["Zr", "1a", 0.973, 0.7229, 0.2742], ["O", "1a", 0.0103, 0.7147, 0.5305], ["O", "1a", 0.1932, 0.7148, 0.227], ["O", "1a", 0.2148, 0.4787, 0.5098], ["O", "1a", 0.2163, 0.9736, 0.5067], ["O", "1a", 0.2334, 0.2445, 0.7408], ["O", "1a", 0.2561, 0.2546, 0.248], ["O", "1a", 0.277, 0.4797, 0.0409], ["O", "1a", 0.434, 0.9268, 0.7343], ["O", "1a", 0.4445, 0.179, 0.4624], ["O", "1a", 0.481, 0.4522, 0.7112], ["O", "1a", 0.5142, 0.9521, 0.2761], ["O", "1a", 0.7191, 0.1865, 0.2196], ["O", "1a", 0.721, 0.7149, 0.2664], ["O", "1a", 0.7349, 0.9749, 0.9636], ["O", "1a", 0.7597, 0.5055, 0.9877], ["O", "1a", 0.7743, 0.7186, 0.7745], ["O", "1a", 0.9422, 0.1786, 0.4828], ["O", "1a", 0.9555, 0.4596, 0.2408], ["O", "1a", 0.9666, 0.9844, 0.7248], ["O", "1a", 0.9919, 0.2427, 0.0052], ["N", "1a", 0.0038, 0.4976, 0.7626], ["N", "1a", 0.2172, 0.9348, 0.9803], ["N", "1a", 0.4711, 0.7158, 0.9587], ["N", "1a", 0.4882, 0.2475, 0.0077], ["N", "1a", 0.4983, 0.7116, 0.4757], ["N", "1a", 0.6956, 0.4426, 0.4579], ["N", "1a", 0.7144, 0.1842, 0.7177], ["N", "1a", 0.9818, 0.9486, 0.2128]], "relaxed_in": "r²SCAN", "starting_structure": "a calculated one from the Alexandria database"}, "ground_state": {"method": "r²SCAN", "program": "dft", "energy_above_hull_meV_per_atom": 7, "magnetic_order": "none"}, "notes_on_the_results": {"notes": ["The remaining notes are on the crystal's structure and ground state.", "Another structure of this formula, one from the Materials Project in space group I4cm, lies 6 meV per atom below the crystal."]}, "run_times": {"this_property": ["r²SCAN single point with band energies, 5 runs (44 atoms, 3×3×3 k-mesh): from 54 s (bands at 63 k-points) to 3.8 min (bands at 320 k-points) on 16 vCPUs (AMD EPYC), summing to 12 min.", "BoltzTraP2, band interpolation and Boltzmann transport (44 atoms, 7 bands, 580 irreducible k-points): 5 s on 4 vCPUs (AMD EPYC).", "Together these used 3.3 vCPU-hours."]}}